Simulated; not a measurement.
{"material": "amorphous Y₂O₃", "defect": "Si in place of O", "method": "These results are calculated by density functional theory, in the hybrid HSE06 unless a key names another functional. The film is modelled by 6 periodic cells, with no surface, which were chosen from 12 for a low energy and a wide gap. First the learned potential PET-MAD-S 1.6 quenched them from the melt at about 600 K/ps, with springs to keep hot anions from pairing. r²SCAN then aged each by keeping whichever of over 100 local disturbances lowered it, and r²SCAN+rVV10 relaxed it to zero stress. Plain r²SCAN then relaxed its atoms once more. Each site is a random O atom of a cell. The film only relaxes about the defect, and isn't melted or annealed with it, so an impurity that was there during growth may be bonded otherwise. Our plane-wave PAW DFT code relaxed each charge at fixed volume and spin, first in r²SCAN (500 eV) from distorted starts and from the neighbouring charges' structures, and then in HSE06 (450 eV) from the best of those, at the k-point (¼, ¼, ¼), with Γ too for the band edges. Spin–orbit coupling and zero-point motion are left out. Charged cells have Kumagai and Oba's correction, and vertical levels that of Gake et al., both in our own code, with the film's dielectric constants from perturbation theory in r²SCAN, at Γ in one to three of its cells.", "known_error": "In our tests, mostly on vacancies, H and main-group guests in oxides and nitrides, a site's thermodynamic level in HSE06 moved by 0.05 eV in VASP at the same structures (root mean square), by 0.2 in a cell four times as large, and by 0.2 with 60% more starts, which moved a mean of six sites by 0.1. Most hardly moved, and a few by 1 eV or more. Those starts moved HSE06's vertical levels by 0.4 eV, and formation energies in both HSE06 and r²SCAN by 0.2, apart from two sites in Si₃N₄. Where we compared them, HSE06's gaps of such cells lay from about 1.5 eV under measured ones (SiO₂ and AlN) to about 1 over (Nb₂O₅), so whether a level near an edge is in a real film's gap isn't settled.", "check_against_measurements": "In HSE06, eleven vertical levels in amorphous oxides were 0.9 eV from measured absorption, photoemission and detrapping energies (root mean square), which misses our bar of 0.6, though an absorption also has the attraction that these leave out. The error in a change was 1.2 eV, against 2.1 for predicting none. HSE06's thermodynamic levels in two silicate glasses failed against redox potentials in melts: under 80% of pairs were in order, and changes were worse than predicting none. A melt compensates each charge and these cells don't, and the errors follow the defect's charge, by about 1 eV for each unit.", "definitions": "A level is the Fermi level at which two relaxed charges are equal in energy, whatever barrier lies between them. A vertical level keeps the atoms of its first charge, and has no attraction between electron and hole. Each method's edges are its own highest filled and lowest empty levels of the same cell with nothing added. They can be tail states, and they and the film's own traps can lie on the miscoordinated atoms that a fast quench leaves. U is the level at which a charge gains an electron less that at which it loses one. It is given only at sites where every carrier is on or beside the defect, so its mean needn't be the difference of the mean levels. A carrier counts as spread if under about half of it lies in a sphere of 15 atoms' volume. So small a cell can't hold a shallow, hydrogen-like state. A state with no unpaired electron is spin-restricted. Each method has its own state of each charge, which is the lowest that it found, except that one with a spread carrier has to be 0.7 eV lower to count, and one with a carrier trapped elsewhere 0.5 eV. Charges that weren't tried can be lower, as the film itself can trap further carriers. A bond is any contact within 0.45 Å of the covalent radii's sum that no third atom bridges at over 80°. Formation energies have the Fermi level at the method's own valence edge, and exchange atoms with Si and O₂ molecules. They leave out what the glass itself gained, where undoing the defect shows a gain. An atom's spin or share is that in its Voronoi cell.", "charges_tried": ["+2", "+1", "0", "−1", "−2"], "site": "2 of 6", "place_angstrom": [6.07, 7.44, 9.97], "bonds_of_the_O_that_was_there_in_r2scan": "Y at 2.28, Y at 2.28, Y at 2.33, Y at 2.49 Å", "the_host_cells_atoms_by_number_of_bonds_in_r2scan": {"O": {"3": 4, "4": 47, "5": 11, "6": 1}, "Y": {"5": 3, "6": 27, "7": 12}}, "structure_before_relaxing_made_from_the_r2scan_host": {"lattice_angstrom": [[11.455, 0.092, 0.089], [0.092, 11.572, -0.126], [0.09, -0.124, 11.455]], "positions_angstrom": {"O1": [4.15, 7.59, 1.45], "O2": [3.32, 0.15, 6.39], "O3": [8.5, 4.75, 6.51], "O4": [3.83, 10.41, 1.2], "O5": [8.92, -0.12, 9.25], "O6": [6.04, 8.79, 7.03], "O7": [9.26, 0.54, 0.74], "O8": [3.21, 8.21, 4.24], "O9": [7.37, 13.41, 3.68], "O10": [1.26, 9.61, 11.35], "O11": [6.5, 11.57, 6.21], "O12": [5.16, 11.05, 3.72], "O13": [8.3, 5.73, 9.24], "O14": [3.01, 2.7, 5.67], "O15": [9.29, 10.28, 6.3], "O16": [1.17, 6.9, 1.52], "O17": [6.45, 7.54, 3.89], "O18": [9.6, 9.3, 11.13], "O19": [0.4, 8.62, 5.49], "O20": [8.01, 2.88, 9.54], "O21": [9.29, 7.41, 6.0], "O22": [3.98, 9.68, 9.86], "O23": [5.86, 2.96, 6.08], "O24": [5.26, 3.22, 8.71], "O25": [3.63, 4.9, 2.21], "O26": [6.92, 2.19, 1.05], "O27": [11.32, 3.53, 6.54], "O28": [2.97, 9.13, 7.36], "O29": [8.6, 8.38, 8.49], "O30": [8.04, 9.95, 3.77], "O31": [5.69, 5.8, 7.68], "O32": [11.65, 6.33, 7.05], "O33": [3.59, 5.32, 4.93], "O34": [9.76, 6.69, 3.42], "O35": [2.46, 3.6, 8.33], "O36": [0.7, 0.8, 0.2], "O37": [7.3, 8.3, 1.05], "O38": [4.67, 4.47, 11.12], "O39": [4.44, 2.32, 3.11], "O40": [-0.59, 4.27, 9.55], "O41": [10.25, 3.59, 0.99], "O42": [6.17, 0.18, 9.04], "O43": [7.22, 5.12, 11.94], "O44": [0.8, 5.19, 4.1], "O45": [1.7, 10.59, 3.31], "O46": [2.89, 6.92, 9.91], "O47": [2.9, 0.8, 9.14], "O48": [0.15, 7.43, 9.55], "O49": [6.61, 10.89, 0.46], "O50": [6.46, 4.93, 3.2], "O51": [9.55, 3.8, 3.85], "O52": [9.9, 0.8, 3.59], "O53": [0.5, 0.48, 5.97], "O54": [8.9, 1.73, 6.65], "O55": [0.16, 10.06, 8.44], "O56": [1.88, 4.11, 11.0], "O57": [9.65, 6.49, 0.62], "O58": [10.59, 9.57, 2.28], "O59": [4.03, 1.57, 0.29], "O60": [0.95, 2.18, 3.07], "O61": [2.92, 6.2, 7.37], "O62": [-0.2, 1.56, 8.88], "Y63": [9.75, 3.48, 7.99], "Y64": [6.03, 9.42, 4.78], "Y65": [4.6, 6.49, 3.45], "Y66": [7.4, 3.78, 4.8], "Y67": [0.33, 2.67, 10.79], "Y68": [7.76, 6.56, 2.3], "Y69": [6.23, 4.97, 9.73], "Y70": [1.9, -1.37, 5.56], "Y71": [1.86, 8.81, 9.34], "Y72": [5.47, 3.79, 1.54], "Y73": [1.27, 5.49, 8.82], "Y74": [7.63, 10.21, 7.83], "Y75": [5.14, 0.53, 1.92], "Y76": [10.67, 8.26, 7.6], "Y77": [8.28, 7.58, 10.51], "Y78": [7.5, 0.82, 10.76], "Y79": [4.35, 10.89, 8.0], "Y80": [6.79, 1.95, 7.79], "Y81": [10.51, 11.75, 7.42], "Y82": [4.1, 4.32, 6.89], "Y83": [-0.35, 5.28, 2.22], "Y84": [9.95, 8.81, 4.38], "Y85": [8.99, 4.65, -0.48], "Y86": [1.83, 1.78, 7.3], "Y87": [1.93, 6.74, 5.53], "Y88": [11.24, 8.05, 11.92], "Y89": [11.06, 2.31, 4.8], "Y90": [4.47, 7.55, 8.27], "Y91": [2.95, 5.94, 0.39], "Y92": [11.67, 0.2, 2.39], "Y93": [2.51, 8.91, 2.22], "Y94": [10.78, 11.05, 10.46], "Y95": [3.64, 2.83, 10.08], "Y96": [8.29, 11.86, 4.87], "Y97": [7.64, 6.74, 7.28], "Y98": [2.63, 3.6, 3.69], "Y99": [5.28, 8.99, 0.15], "Y100": [8.83, 2.24, 2.2], "Y101": [10.34, 5.51, 5.44], "Y102": [4.73, 1.3, 5.06], "Y103": [2.81, -0.21, 11.18], "Y104": [8.48, 10.14, 1.53], "Si105": [6.07, 7.44, 9.97]}}, "gap_in_hse06_ev": 5.22, "gap_in_r2scan_ev": 4.22, "levels": [{"charges": "+2/+1", "above_valence_edge_in_hse06_ev": 3.12, "below_conduction_edge_in_hse06_ev": 2.1, "above_valence_edge_in_r2scan_ev": 2.33}, {"charges": "+1/0", "above_valence_edge_in_hse06_ev": 3.3, "below_conduction_edge_in_hse06_ev": 1.92, "above_valence_edge_in_r2scan_ev": 2.58}, {"charges": "0/−1", "above_valence_edge_in_hse06_ev": 4.58, "below_conduction_edge_in_hse06_ev": 0.65, "above_valence_edge_in_r2scan_ev": 3.74}, {"charges": "−1/−2", "above_valence_edge_in_hse06_ev": 3.98, "below_conduction_edge_in_hse06_ev": 1.25, "above_valence_edge_in_r2scan_ev": 3.26}, {"charges": "0/−2", "above_valence_edge_in_hse06_ev": 4.28, "below_conduction_edge_in_hse06_ev": 0.95, "above_valence_edge_in_r2scan_ev": 3.5}], "vertical_levels": [{"from_charge": "+1", "to_charge": "+2", "above_valence_edge_in_hse06_ev": 1.76, "below_conduction_edge_in_hse06_ev": 3.46}, {"from_charge": "+1", "to_charge": "0", "above_valence_edge_in_hse06_ev": 4.19, "below_conduction_edge_in_hse06_ev": 1.04}, {"from_charge": "0", "to_charge": "+1", "above_valence_edge_in_hse06_ev": 2.39, "below_conduction_edge_in_hse06_ev": 2.83}, {"from_charge": "0", "to_charge": "−1", "above_valence_edge_in_hse06_ev": 5.67, "below_conduction_edge_in_hse06_ev": -0.45, "notes_on_hse06": ["Here it lies within the conduction band."]}, {"from_charge": "−1", "to_charge": "0", "above_valence_edge_in_hse06_ev": 2.69, "below_conduction_edge_in_hse06_ev": 2.53}, {"from_charge": "−1", "to_charge": "−2", "above_valence_edge_in_hse06_ev": 4.98, "below_conduction_edge_in_hse06_ev": 0.24}, {"from_charge": "−2", "to_charge": "−1", "above_valence_edge_in_hse06_ev": 3.12, "below_conduction_edge_in_hse06_ev": 2.1}], "u_by_charge_in_hse06_ev": {"+1": 0.18, "0": 1.28, "−1": -0.6}, "states_in_hse06": [{"charge": "+2", "unpaired_electrons": 0, "carriers": "on or beside the defect", "lowest_of_the_charges_tried_at_fermi_levels": "below 3.12 eV", "formation_energy_in_r2scan_ev": 2.12, "correction_included_in_hse06_ev": 0.34, "bonds_of_the_added_Si": "O at 1.73, O at 1.76, Y at 2.96 Å", "new_bonds_between_anions": ["O6–Si105 at 1.76 Å", "O22–Si105 at 1.73 Å"], "unpaired_electrons_tried_in_either_method": [0, 2], "starts": {"HSE06": 2, "r²SCAN": 16}, "largest_force_ev_per_angstrom": 0.018, "relaxed_positions_of_atoms_that_moved_over_0.15_angstrom": {"O1": [3.75, 7.7, 1.74], "O2": [3.19, 0.22, 6.51], "O3": [8.0, 4.69, 6.29], "O4": [4.09, 10.61, 1.25], "O5": [9.03, -0.39, 9.25], "O6": [5.76, 8.84, 7.84], "O7": [9.42, 0.49, 0.57], "O8": [4.43, 8.3, 4.77], "O9": [7.3, 13.12, 3.41], "O10": [1.47, 9.72, 10.88], "O11": [6.56, 11.15, 6.01], "O12": [5.16, 10.9, 3.65], "O13": [8.07, 5.58, 9.19], "O15": [9.43, 10.3, 6.26], "O16": [0.9, 6.49, 1.73], "O17": [6.18, 8.04, 2.68], "O18": [10.16, 9.17, 11.18], "O19": [0.32, 8.22, 5.41], "O20": [8.37, 2.62, 9.35], "O21": [8.05, 7.65, 5.4], "O22": [4.29, 9.66, 9.96], "O23": [5.71, 2.73, 6.07], "O24": [5.37, 3.47, 8.79], "O25": [3.68, 4.84, 2.38], "O26": [7.26, 2.52, 0.75], "O27": [11.42, 3.33, 6.9], "O28": [3.0, 9.35, 7.32], "O29": [8.56, 8.27, 8.32], "O30": [8.3, 10.02, 3.5], "O31": [5.42, 5.97, 7.47], "O32": [10.45, 6.11, 6.82], "O33": [3.32, 5.64, 5.24], "O34": [9.59, 6.9, 3.16], "O35": [2.55, 3.76, 8.35], "O36": [0.92, 0.76, 0.46], "O37": [7.67, 8.31, 0.48], "O38": [4.46, 4.65, 11.15], "O39": [4.56, 2.32, 3.27], "O40": [-0.75, 4.18, 9.66], "O41": [10.16, 3.44, 0.98], "O42": [6.33, 0.31, 8.87], "O43": [6.93, 5.18, 11.79], "O44": [0.12, 4.78, 4.24], "O45": [1.83, 10.51, 3.75], "O46": [1.93, 6.92, 10.59], "O47": [3.11, 0.86, 9.26], "O48": [-0.27, 7.35, 9.27], "O49": [6.83, 10.96, 0.56], "O50": [6.41, 5.09, 3.18], "O51": [9.16, 3.78, 3.74], "O52": [10.06, 0.9, 3.66], "O53": [0.39, 0.65, 6.06], "O54": [8.8, 1.82, 6.51], "O55": [0.33, 10.0, 8.02], "O56": [1.8, 3.98, 11.03], "O57": [9.53, 6.14, 0.53], "O58": [10.92, 9.69, 2.29], "O59": [4.34, 1.81, 0.39], "O60": [1.05, 2.16, 3.26], "O61": [1.97, 6.67, 7.59], "O62": [0.09, 1.21, 9.14], "Y63": [9.66, 4.03, 7.87], "Y64": [6.49, 9.21, 4.51], "Y66": [7.06, 3.52, 4.55], "Y67": [0.26, 2.52, 10.91], "Y68": [7.71, 6.63, 1.88], "Y69": [5.86, 5.45, 9.78], "Y70": [1.48, -1.24, 6.08], "Y71": [1.94, 8.51, 9.08], "Y72": [5.44, 3.82, 1.37], "Y73": [1.07, 5.39, 9.26], "Y75": [5.44, 0.66, 1.99], "Y76": [10.56, 8.36, 7.46], "Y77": [9.12, 7.42, 10.3], "Y78": [7.7, 0.76, 10.65], "Y80": [6.88, 2.15, 7.83], "Y81": [10.37, 12.06, 7.5], "Y82": [4.16, 4.16, 6.91], "Y83": [-0.64, 5.15, 2.08], "Y84": [10.08, 8.87, 4.12], "Y85": [8.64, 4.28, -0.48], "Y86": [1.75, 1.87, 7.42], "Y87": [1.07, 6.11, 5.68], "Y88": [11.89, 8.18, 12.07], "Y89": [11.01, 2.61, 4.87], "Y90": [3.94, 7.47, 6.77], "Y91": [2.74, 5.92, 0.71], "Y92": [11.91, 0.22, 2.67], "Y93": [3.55, 9.53, 3.05], "Y94": [11.13, 11.0, 10.37], "Y97": [7.45, 6.67, 7.27], "Y98": [2.71, 3.44, 3.71], "Y99": [5.58, 9.0, 0.57], "Y100": [8.92, 2.07, 2.14], "Y101": [9.4, 5.71, 4.96], "Y102": [4.63, 1.05, 5.13], "Y103": [2.96, -0.21, 11.22], "Y104": [8.79, 10.09, 1.28], "Si105": [4.97, 8.23, 9.29]}}, {"charge": "+1", "unpaired_electrons": 1, "carriers": "on or beside the defect", "lowest_of_the_charges_tried_at_fermi_levels": "above 3.12 eV and below 3.30 eV", "formation_energy_in_r2scan_ev": 4.45, "correction_included_in_hse06_ev": 0.11, "bonds_of_the_added_Si": "O at 1.73, Y at 2.84, Y at 3.02, Y at 3.16, Y at 3.30 Å", "new_bonds_between_anions": ["O22–Si105 at 1.73 Å"], "atoms_with_most_spin": [{"atom": "Si105", "spin": 0.59}], "unpaired_electrons_tried_in_either_method": [1, 3], "starts": {"HSE06": 2, "r²SCAN": 24}, "largest_force_ev_per_angstrom": 0.006, "relaxed_positions_of_atoms_that_moved_over_0.15_angstrom": {"O1": [3.84, 7.73, 1.7], "O2": [3.19, 0.32, 6.5], "O3": [8.29, 4.71, 6.34], "O4": [4.06, 10.61, 1.21], "O5": [8.96, -0.4, 9.24], "O6": [6.43, 8.39, 6.37], "O7": [9.41, 0.48, 0.64], "O8": [4.14, 8.4, 4.64], "O9": [7.31, 13.21, 3.51], "O10": [1.38, 9.72, 10.89], "O11": [6.46, 11.38, 6.07], "O12": [4.99, 10.99, 3.63], "O13": [8.08, 5.61, 9.24], "O16": [0.94, 6.53, 1.66], "O17": [6.26, 7.96, 2.84], "O18": [10.05, 9.23, 11.17], "O19": [0.48, 8.3, 5.43], "O20": [8.29, 2.61, 9.41], "O21": [9.18, 7.45, 5.82], "O24": [5.36, 3.46, 8.81], "O25": [3.66, 4.91, 2.39], "O26": [7.17, 2.44, 0.82], "O27": [11.34, 3.2, 6.82], "O28": [3.14, 9.39, 7.3], "O29": [8.54, 8.26, 8.39], "O30": [8.26, 9.95, 3.62], "O31": [5.51, 5.97, 7.62], "O32": [11.17, 5.97, 7.07], "O33": [3.62, 5.75, 5.33], "O34": [9.66, 6.71, 3.3], "O35": [2.51, 3.79, 8.32], "O36": [0.85, 0.76, 0.41], "O37": [7.67, 8.26, 0.61], "O38": [4.51, 4.66, 11.18], "O40": [-0.74, 4.16, 9.66], "O41": [10.15, 3.44, 0.99], "O42": [6.27, 0.31, 8.95], "O43": [6.99, 5.17, 11.87], "O44": [0.56, 4.8, 4.23], "O45": [1.7, 10.55, 3.71], "O46": [2.0, 6.94, 10.49], "O47": [3.0, 0.94, 9.26], "O48": [-0.28, 7.39, 9.39], "O49": [6.82, 10.94, 0.68], "O51": [9.38, 3.72, 3.81], "O53": [0.4, 0.58, 6.05], "O55": [0.37, 9.97, 7.98], "O57": [9.61, 6.18, 0.57], "O58": [10.86, 9.59, 2.27], "O59": [4.24, 1.77, 0.35], "O60": [1.04, 2.07, 3.17], "O61": [2.32, 6.78, 7.65], "O62": [-0.01, 1.25, 9.12], "Y63": [9.67, 3.78, 7.94], "Y64": [6.26, 9.41, 4.51], "Y66": [7.26, 3.61, 4.65], "Y67": [0.27, 2.56, 10.9], "Y68": [7.8, 6.57, 2.01], "Y69": [5.92, 5.43, 9.77], "Y70": [1.56, -1.26, 6.05], "Y71": [2.0, 8.61, 9.06], "Y73": [1.02, 5.47, 9.08], "Y74": [7.55, 10.1, 7.75], "Y75": [5.36, 0.69, 1.94], "Y76": [10.57, 8.25, 7.45], "Y77": [9.04, 7.46, 10.35], "Y78": [7.67, 0.7, 10.69], "Y79": [4.38, 11.08, 8.05], "Y81": [10.38, 11.92, 7.48], "Y83": [-0.55, 5.14, 2.09], "Y84": [10.09, 8.77, 4.23], "Y85": [8.67, 4.31, -0.46], "Y86": [1.73, 1.91, 7.39], "Y87": [1.46, 6.32, 5.7], "Y88": [11.79, 8.09, 11.89], "Y90": [4.32, 7.64, 6.74], "Y91": [2.77, 5.97, 0.64], "Y92": [11.78, 0.13, 2.57], "Y93": [3.36, 9.57, 2.96], "Y94": [11.05, 11.02, 10.39], "Y99": [5.59, 8.94, 0.78], "Y100": [8.89, 2.08, 2.17], "Y101": [9.97, 5.54, 5.2], "Y104": [8.79, 10.07, 1.38], "Si105": [5.28, 8.65, 9.42]}}, {"charge": "0", "unpaired_electrons": 0, "carriers": "on or beside the defect", "lowest_of_the_charges_tried_at_fermi_levels": "above 3.30 eV and below 4.28 eV", "formation_energy_in_r2scan_ev": 7.02, "bonds_of_the_added_Si": "O at 1.81, Y at 2.80, Y at 2.93, Y at 3.09, Y at 3.15 Å", "new_bonds_between_anions": ["O22–Si105 at 1.81 Å"], "unpaired_electrons_tried_in_either_method": [0, 2], "starts": {"HSE06": 1, "r²SCAN": 31}, "largest_force_ev_per_angstrom": 0.035, "relaxed_positions_of_atoms_that_moved_over_0.15_angstrom": {"O1": [3.84, 7.76, 1.69], "O2": [3.2, 0.38, 6.48], "O3": [8.4, 4.6, 6.49], "O4": [4.03, 10.65, 1.18], "O5": [8.94, -0.4, 9.24], "O6": [6.49, 8.36, 6.35], "O7": [9.39, 0.55, 0.64], "O8": [4.06, 8.44, 4.65], "O9": [7.3, 13.27, 3.61], "O10": [1.35, 9.73, 10.9], "O11": [6.44, 11.33, 6.05], "O12": [4.97, 11.02, 3.61], "O13": [7.95, 5.79, 9.34], "O14": [2.98, 2.87, 5.65], "O16": [0.91, 6.59, 1.65], "O17": [6.24, 7.96, 2.9], "O18": [10.0, 9.33, 11.18], "O19": [0.51, 8.41, 5.42], "O20": [8.23, 2.66, 9.52], "O22": [4.02, 9.84, 9.9], "O24": [5.3, 3.51, 8.82], "O25": [3.63, 4.95, 2.4], "O26": [7.01, 2.34, 0.93], "O27": [11.39, 3.38, 6.61], "O28": [3.17, 9.46, 7.27], "O29": [8.59, 8.3, 8.34], "O30": [8.21, 9.94, 3.65], "O31": [5.57, 5.93, 7.56], "O32": [11.37, 6.09, 7.06], "O33": [3.66, 5.77, 5.33], "O35": [2.47, 3.84, 8.31], "O37": [7.67, 8.33, 0.73], "O38": [4.48, 4.69, 11.2], "O40": [-0.77, 4.23, 9.63], "O41": [10.06, 3.53, 0.98], "O42": [6.25, 0.4, 8.94], "O43": [6.98, 5.19, 11.94], "O44": [0.65, 4.94, 4.17], "O45": [1.71, 10.64, 3.66], "O46": [1.96, 6.95, 10.47], "O47": [2.9, 1.0, 9.23], "O48": [-0.38, 7.39, 9.45], "O49": [6.81, 10.98, 0.7], "O50": [6.45, 5.07, 3.29], "O51": [9.42, 3.69, 3.86], "O53": [0.4, 0.6, 6.05], "O55": [0.39, 10.0, 8.04], "O56": [1.77, 4.01, 11.09], "O57": [9.61, 6.32, 0.56], "O58": [10.81, 9.6, 2.31], "O59": [4.14, 1.78, 0.32], "O61": [2.39, 6.85, 7.65], "Y64": [6.2, 9.43, 4.52], "Y66": [7.3, 3.67, 4.72], "Y67": [0.2, 2.62, 10.89], "Y68": [7.79, 6.61, 2.07], "Y69": [5.81, 5.56, 9.77], "Y70": [1.62, -1.23, 5.99], "Y71": [2.18, 8.64, 9.11], "Y73": [0.99, 5.55, 9.01], "Y74": [7.49, 10.08, 7.77], "Y75": [5.31, 0.75, 1.91], "Y77": [8.9, 7.63, 10.36], "Y78": [7.64, 0.71, 10.71], "Y79": [4.37, 11.14, 8.05], "Y80": [6.81, 2.19, 7.91], "Y83": [-0.56, 5.2, 2.13], "Y85": [8.67, 4.5, -0.51], "Y86": [1.72, 1.97, 7.34], "Y87": [1.57, 6.48, 5.63], "Y88": [11.71, 8.04, 11.8], "Y90": [4.39, 7.67, 6.81], "Y91": [2.75, 6.01, 0.65], "Y92": [11.74, 0.11, 2.49], "Y93": [3.35, 9.59, 2.93], "Y94": [11.03, 11.03, 10.38], "Y95": [3.58, 2.99, 10.14], "Y99": [5.59, 9.01, 0.73], "Y101": [10.12, 5.43, 5.33], "Y104": [8.77, 10.14, 1.45], "Si105": [5.3, 8.66, 9.41]}}, {"charge": "−1", "unpaired_electrons": 1, "carriers": "on or beside the defect", "formation_energy_in_r2scan_ev": 10.77, "correction_included_in_hse06_ev": 0.05, "bonds_of_the_added_Si": "Y at 2.68, Y at 2.88, Y at 2.89, Y at 3.04, Y at 3.27, Y at 3.32 Å", "atoms_with_most_spin": [{"atom": "Si105", "spin": 0.48}], "unpaired_electrons_tried_in_either_method": [1], "starts": {"HSE06": 2, "r²SCAN": 23}, "largest_force_ev_per_angstrom": 0.02, "relaxed_positions_of_atoms_that_moved_over_0.15_angstrom": {"O1": [4.06, 7.77, 1.71], "O2": [3.19, 0.28, 6.67], "O3": [8.28, 4.75, 6.29], "O4": [3.94, 10.73, 1.3], "O5": [8.95, -0.33, 9.24], "O6": [6.44, 8.5, 6.48], "O8": [4.1, 8.32, 4.68], "O9": [7.31, 13.2, 3.42], "O10": [1.25, 9.69, 10.96], "O12": [4.96, 10.94, 3.71], "O13": [8.15, 5.57, 9.16], "O16": [0.98, 6.6, 1.66], "O17": [6.52, 7.6, 3.46], "O18": [9.85, 9.23, 11.17], "O19": [0.48, 8.3, 5.45], "O20": [8.26, 2.65, 9.37], "O21": [9.22, 7.47, 5.86], "O22": [3.85, 9.9, 10.08], "O23": [5.73, 2.84, 6.04], "O24": [5.31, 3.42, 8.76], "O26": [7.33, 2.63, 0.73], "O27": [11.29, 3.13, 6.89], "O28": [3.17, 9.38, 7.36], "O30": [8.2, 9.99, 3.65], "O31": [5.55, 5.83, 7.36], "O32": [11.19, 5.94, 7.08], "O33": [3.51, 5.56, 5.21], "O35": [2.47, 3.79, 8.35], "O36": [0.72, 0.77, 0.49], "O37": [7.45, 8.35, 0.84], "O38": [4.53, 4.73, 11.11], "O39": [4.45, 2.31, 3.3], "O40": [-0.73, 4.12, 9.66], "O42": [6.25, 0.32, 9.0], "O43": [7.02, 5.28, 11.78], "O44": [0.54, 4.8, 4.23], "O45": [1.7, 10.49, 3.77], "O46": [1.95, 6.92, 10.49], "O47": [2.95, 1.01, 9.37], "O48": [-0.39, 7.31, 9.47], "O49": [6.74, 11.06, 0.66], "O51": [9.39, 3.73, 3.82], "O52": [10.01, 0.86, 3.68], "O53": [0.42, 0.56, 6.07], "O54": [8.75, 1.82, 6.56], "O55": [0.39, 9.95, 8.03], "O56": [1.82, 4.01, 11.12], "O57": [9.62, 6.31, 0.57], "O58": [10.74, 9.64, 2.31], "O59": [4.34, 1.9, 0.41], "O60": [1.09, 2.05, 3.21], "O61": [2.34, 6.77, 7.64], "O62": [0.0, 1.2, 9.17], "Y63": [9.6, 3.84, 7.95], "Y64": [6.26, 9.36, 4.57], "Y66": [7.25, 3.59, 4.65], "Y67": [0.28, 2.57, 10.91], "Y68": [7.78, 6.57, 2.07], "Y69": [5.94, 5.44, 9.66], "Y70": [1.56, -1.3, 6.13], "Y71": [2.17, 8.64, 9.2], "Y72": [5.49, 3.87, 1.34], "Y73": [0.98, 5.48, 9.07], "Y75": [5.31, 0.72, 2.05], "Y77": [8.7, 7.54, 10.39], "Y78": [7.64, 0.79, 10.7], "Y79": [4.37, 11.01, 8.27], "Y81": [10.37, 11.98, 7.49], "Y83": [-0.51, 5.2, 2.1], "Y85": [8.69, 4.35, -0.46], "Y86": [1.71, 1.87, 7.47], "Y87": [1.47, 6.34, 5.69], "Y88": [11.6, 7.97, 11.78], "Y89": [11.11, 2.45, 4.86], "Y90": [4.34, 7.62, 6.83], "Y91": [2.84, 6.03, 0.64], "Y92": [11.77, 0.08, 2.64], "Y93": [3.37, 9.52, 3.0], "Y94": [10.98, 11.0, 10.42], "Y95": [3.64, 2.99, 10.14], "Y99": [5.42, 9.18, 0.42], "Y100": [8.93, 2.13, 2.16], "Y101": [9.96, 5.56, 5.19], "Y102": [4.55, 1.13, 5.21], "Y103": [2.78, -0.1, 11.3], "Y104": [8.68, 10.12, 1.43], "Si105": [5.65, 8.29, 9.31]}}, {"charge": "−2", "unpaired_electrons": 0, "lowest_of_the_charges_tried_at_fermi_levels": "above 4.28 eV", "formation_energy_in_r2scan_ev": 14.02, "correction_included_in_hse06_ev": 0.22, "bonds_of_the_added_Si": "Y at 2.67, Y at 2.76, Y at 2.82, Y at 3.00, Y at 3.00, Y at 3.13 Å", "unpaired_electrons_tried_in_either_method": [0], "starts": {"HSE06": 1, "r²SCAN": 12}, "largest_force_ev_per_angstrom": 0.028, "relaxed_positions_of_atoms_that_moved_over_0.15_angstrom": {"O1": [4.08, 7.78, 1.73], "O2": [3.19, 0.29, 6.71], "O3": [8.34, 4.75, 6.31], "O4": [3.89, 10.75, 1.33], "O5": [8.93, -0.31, 9.25], "O6": [6.5, 8.57, 6.46], "O8": [4.08, 8.27, 4.71], "O9": [7.34, 13.23, 3.42], "O10": [1.19, 9.69, 11.0], "O12": [4.95, 10.93, 3.74], "O13": [8.23, 5.55, 9.14], "O15": [9.39, 10.36, 6.21], "O16": [1.0, 6.62, 1.63], "O17": [6.56, 7.53, 3.54], "O18": [9.81, 9.22, 11.15], "O19": [0.51, 8.37, 5.42], "O20": [8.23, 2.66, 9.37], "O21": [9.25, 7.47, 5.85], "O22": [3.72, 10.0, 10.12], "O23": [5.74, 2.85, 6.03], "O24": [5.31, 3.41, 8.71], "O26": [7.36, 2.66, 0.72], "O27": [11.32, 3.24, 6.85], "O28": [3.15, 9.37, 7.4], "O29": [8.73, 8.36, 8.36], "O30": [8.18, 10.01, 3.64], "O31": [5.6, 5.8, 7.21], "O32": [11.32, 6.04, 7.02], "O33": [3.48, 5.42, 5.06], "O35": [2.47, 3.79, 8.36], "O36": [0.66, 0.79, 0.49], "O37": [7.4, 8.36, 0.9], "O38": [4.58, 4.73, 11.09], "O39": [4.44, 2.28, 3.32], "O40": [-0.68, 4.15, 9.63], "O42": [6.22, 0.33, 9.02], "O43": [7.07, 5.31, 11.75], "O44": [0.58, 4.86, 4.19], "O45": [1.72, 10.53, 3.78], "O46": [2.0, 6.89, 10.46], "O47": [2.9, 1.05, 9.4], "O48": [-0.19, 7.42, 9.38], "O49": [6.71, 11.08, 0.65], "O52": [10.02, 0.87, 3.69], "O53": [0.42, 0.6, 6.07], "O54": [8.78, 1.83, 6.58], "O55": [0.39, 10.02, 8.0], "O56": [1.88, 3.98, 11.18], "O57": [9.65, 6.35, 0.54], "O58": [10.71, 9.67, 2.32], "O59": [4.38, 1.9, 0.41], "O60": [1.09, 2.07, 3.21], "O61": [2.51, 6.65, 7.55], "O62": [-0.05, 1.24, 9.15], "Y63": [9.59, 3.78, 7.95], "Y64": [6.27, 9.34, 4.55], "Y65": [4.72, 6.42, 3.51], "Y66": [7.27, 3.62, 4.66], "Y68": [7.8, 6.57, 2.08], "Y69": [6.0, 5.42, 9.61], "Y70": [1.58, -1.26, 6.15], "Y71": [2.15, 8.66, 9.25], "Y72": [5.53, 3.88, 1.32], "Y73": [1.03, 5.51, 8.95], "Y74": [7.53, 10.1, 7.84], "Y75": [5.29, 0.71, 2.07], "Y77": [8.56, 7.57, 10.38], "Y79": [4.33, 11.01, 8.34], "Y81": [10.37, 11.92, 7.49], "Y83": [-0.46, 5.21, 2.11], "Y85": [8.73, 4.39, -0.47], "Y86": [1.7, 1.89, 7.48], "Y87": [1.56, 6.42, 5.6], "Y88": [11.56, 7.93, 11.72], "Y89": [11.13, 2.46, 4.86], "Y90": [4.44, 7.67, 6.93], "Y91": [2.88, 6.04, 0.61], "Y92": [11.77, 0.09, 2.65], "Y93": [3.37, 9.51, 3.02], "Y94": [10.94, 11.01, 10.45], "Y95": [3.66, 3.0, 10.14], "Y99": [5.36, 9.2, 0.37], "Y100": [8.95, 2.16, 2.16], "Y101": [10.03, 5.57, 5.22], "Y102": [4.54, 1.14, 5.23], "Y103": [2.74, -0.03, 11.35], "Y104": [8.65, 10.12, 1.43], "Si105": [5.8, 8.16, 9.35]}}]}